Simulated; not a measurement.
{"material": "amorphous Si₃₀Zr₁₁Te₅₉ oxide", "family": "optical oxide films and glasses", "design": {"base": "Te", "second": "Si", "second_percent": 30, "third": "Zr", "third_percent": 11, "fourth": null, "fourth_percent": 0}, "nominal_atomic_percent": {"O": 66.67, "Si": 10.0, "Te": 19.67, "Zr": 3.67}, "method": "One cell of this glass, which learned potentials quenched from the melt and DFT then relaxed. One cell's values scatter about the glass's. Springs kept the hot anions from pairing. So fast a quench leaves more disorder than a real glass has, and the composition may really crystallise or unmix. VASP then calculated the cells in r²SCAN+rVV10 at one k-point, without spin. A cell counts as relaxed if no force is over 0.15 eV/Å. A learned potential proposes how the ions follow a strain or a field, and directions in which it slides are pinned. That can leave one cell's modulus a fifth too high. The moduli are Voigt's averages, an upper bound. Neighbours are counted within 1.32 times the cation's usual distance to its three nearest anions, and their means are over the cations. The mean bond length averages each kind of bond's median. The formation energy is from the elements' crystals and molecules, whose runs had their own cutoff and k-meshes, with no correction. The electrons' responses are plain r²SCAN's. The spectrum is of independent electrons on a finer mesh, with the empty bands raised by HSE06's shift. Tauc's line is fitted where α is 30,000 to 200,000 per cm, and no gap is given where it ends well below the cells' lowest transitions. The index is at 633 nm, from ε∞ in a finite field, with that spectrum's dispersion.", "check_against_measurements": {"summary": "Against measurements on dense films and bulk glasses of oxides and oxynitrides, this method's mean error, and its root-mean-square error in a change, were: density 1% low and 5% (45 cases); Young's modulus 18% low and 21% (29 cases); index 1% high and 3% (34 cases); dielectric constant κ 3% low and 37% (76 cases); Tauc gap 13% low and 23% (31 cases, and 1 with no value). Over amorphous materials of all sorts, they were 1% high and 2% for 50 bond lengths, and 1% high and 13% for 53 coordination numbers. No formation energy or thermal conductivity was compared.", "properties": {"density": {"bar": "met", "least_change_taken_as_resolved": "12%"}, "Young's modulus": {"bar": "missed, with an error in a change of 21% (23% among films), against a bar of 11% and 64% for predicting no change", "least_change_taken_as_resolved": "26%"}, "refractive index": {"bar": "missed, with an error in a change of 4.1% among films, against a bar of 3.5% and 19% for predicting no change", "least_change_taken_as_resolved": "7%"}, "dielectric constant κ": {"bar": "missed, with an error in a change of 37% (45% among films), against a bar of 15% and 90% for predicting no change", "least_change_taken_as_resolved": "57%"}, "Tauc gap": {"bar": "missed, with an error in a change of 23%, against a bar of 9% and 39% for predicting no change", "least_change_taken_as_resolved": "26%"}, "mean bond length": {"bar": "missed, with an error in a change of 2.7% among films, against a bar of 2% and 22% for predicting no change", "least_change_taken_as_resolved": "4%"}, "mean coordination number": {"bar": "missed, with an error in a change of 13% (15% among films), against a bar of 10% and 69% for predicting no change", "least_change_taken_as_resolved": "17%"}}}, "atoms_in_the_cell": {"O": 66, "Si": 10, "Te": 20, "Zr": 3}, "density_g_per_cm3": 4.717, "youngs_modulus_gpa": 56.715, "mean_coordination": 4.182, "mean_bond_length_angstrom": 1.876, "formation_energy_ev_per_atom": -1.88, "bulk_modulus_gpa": 40.342, "shear_modulus_gpa": 22.405, "failures": [], "structure_from_the_learned_potential": {"cubic_cell_side_angstrom": 11.314, "positions_angstrom": {"O": [[3.665, 5.038, 8.966], [1.867, 4.723, 3.942], [2.991, 8.588, 7.217], [0.561, 4.798, 8.564], [1.893, 6.6, 5.82], [8.02, 2.006, 8.624], [9.268, 6.016, 5.569], [6.311, 3.812, 2.677], [7.308, 8.472, 2.255], [0.982, 11.277, 3.203], [1.22, 6.075, 1.914], [1.894, 3.014, 10.453], [7.521, 1.6, 3.469], [10.727, 6.385, 10.428], [4.786, 3.734, 0.506], [11.158, 4.104, 0.687], [10.461, 11.292, 7.773], [5.801, 0.579, 8.006], [11.248, 4.164, 5.713], [10.723, 8.04, 1.676], [3.032, 7.749, 9.611], [9.618, 5.825, 2.559], [6.373, 6.56, 0.84], [0.324, 0.644, 10.221], [7.399, 6.597, 7.362], [8.849, 3.767, 6.873], [5.464, 8.09, 4.744], [0.067, 9.185, 10.634], [5.478, 6.78, 9.114], [3.025, 10.717, 8.852], [1.348, 11.181, 5.964], [0.238, 7.041, 4.043], [9.487, 4.177, 9.359], [6.757, 1.846, 0.987], [0.212, 8.878, 7.04], [7.707, 1.104, 6.195], [10.148, 10.704, 4.87], [9.349, 8.184, 3.936], [4.579, 9.404, 10.857], [3.689, 2.135, 8.753], [1.981, 5.737, 10.841], [7.558, 9.018, 10.785], [9.113, 3.764, 4.26], [8.054, 10.576, 8.062], [2.134, 10.881, 0.266], [2.48, 3.838, 6.467], [4.693, 10.28, 6.395], [3.803, 2.978, 2.907], [1.464, 2.327, 4.599], [4.306, 5.547, 2.46], [1.261, 1.759, 7.971], [4.579, 8.264, 2.259], [7.948, 6.57, 9.95], [2.313, 8.396, 1.072], [5.469, 2.879, 6.815], [8.788, 3.284, 1.667], [9.257, 11.119, 10.916], [2.764, 9.388, 4.384], [6.982, 4.455, 8.746], [9.979, 6.469, 7.986], [4.111, 1.123, 11.287], [5.247, 1.215, 4.936], [1.36, 2.134, 1.786], [6.604, 0.303, 10.328], [8.964, 8.533, 6.66], [9.225, 10.524, 2.225]], "Si": [[8.323, 3.582, 8.419], [10.518, 5.432, 9.163], [7.374, 2.648, 2.256], [7.42, 0.721, 7.783], [4.758, 4.039, 2.121], [1.473, 3.862, 5.247], [9.64, 4.432, 5.618], [8.896, 6.912, 6.863], [6.896, 6.093, 8.821], [10.317, 7.265, 3.013]], "Te": [[9.746, 9.556, 8.133], [4.152, 9.223, 8.71], [3.587, 9.774, 1.09], [4.353, 1.316, 6.968], [0.098, 1.16, 6.644], [8.629, 9.968, 3.865], [10.293, 4.011, 2.561], [5.592, 2.105, 10.718], [8.028, 7.389, 0.411], [2.072, 6.588, 3.61], [2.477, 1.491, 3.118], [5.943, 7.126, 2.835], [4.65, 9.796, 4.6], [11.183, 10.804, 0.305], [7.566, 10.747, 0.408], [1.475, 7.462, 7.417], [1.766, 4.118, 0.74], [6.671, 2.426, 5.188], [4.001, 6.241, 10.37], [0.766, 9.974, 4.539]], "Zr": [[0.728, 7.411, 0.256], [2.357, 0.93, 10.032], [2.248, 3.755, 8.468]]}}, "structure_relaxed_by_dft": {"cubic_cell_side_angstrom": 11.358, "positions_angstrom": {"O": [[3.584, 5.047, 8.951], [1.859, 4.773, 3.956], [2.949, 8.702, 7.361], [0.508, 4.778, 8.581], [1.954, 6.759, 5.8], [8.074, 2.024, 8.615], [9.323, 6.052, 5.565], [6.24, 3.975, 2.599], [7.443, 8.335, 2.181], [1.115, 11.206, 3.259], [1.172, 6.067, 1.877], [1.861, 3.026, 10.481], [7.395, 1.752, 3.515], [10.77, 6.414, 10.434], [4.734, 3.734, 0.432], [11.14, 4.105, 0.678], [10.805, 11.15, 7.976], [5.864, 0.572, 8.139], [11.249, 4.146, 5.661], [10.74, 8.076, 1.605], [3.019, 7.752, 9.727], [9.634, 5.907, 2.586], [6.382, 6.524, 0.745], [0.299, 0.693, 10.44], [7.395, 6.607, 7.314], [8.879, 3.806, 6.887], [5.672, 8.153, 4.631], [0.143, 9.223, 10.643], [5.429, 6.753, 9.088], [3.08, 10.796, 8.953], [1.518, 11.277, 6.052], [0.296, 7.109, 3.971], [9.477, 4.207, 9.405], [6.68, 1.889, 1.048], [0.19, 8.821, 7.112], [7.587, 1.193, 6.164], [10.404, 10.735, 5.096], [9.486, 8.326, 3.946], [4.526, 9.452, 10.939], [3.666, 2.121, 8.837], [1.972, 5.726, 10.885], [7.51, 9.02, 10.85], [9.076, 3.821, 4.247], [8.252, 10.723, 7.922], [2.129, 10.843, 0.279], [2.396, 3.797, 6.467], [4.964, 10.237, 6.419], [3.798, 3.013, 2.87], [1.447, 2.335, 4.507], [4.129, 5.597, 2.316], [1.234, 1.731, 8.073], [4.718, 8.377, 2.18], [7.933, 6.638, 9.877], [2.305, 8.392, 1.186], [5.391, 2.829, 6.925], [8.711, 3.399, 1.681], [9.315, 10.997, 11.024], [3.042, 9.578, 4.386], [6.98, 4.471, 8.728], [9.977, 6.471, 7.999], [4.111, 1.115, 0.018], [5.094, 1.272, 4.951], [1.428, 2.038, 1.716], [6.678, 0.267, 10.476], [8.995, 8.557, 6.677], [9.324, 10.774, 2.459]], "Si": [[8.338, 3.61, 8.426], [10.519, 5.447, 9.181], [7.29, 2.771, 2.271], [7.456, 0.758, 7.759], [4.679, 4.108, 2.046], [1.433, 3.841, 5.202], [9.645, 4.454, 5.612], [8.912, 6.929, 6.86], [6.872, 6.113, 8.774], [10.375, 7.353, 2.992]], "Te": [[9.811, 9.526, 8.158], [4.131, 9.244, 8.874], [3.562, 9.784, 1.16], [4.352, 1.25, 7.154], [0.121, 1.037, 6.747], [8.868, 10.135, 4.098], [10.232, 4.074, 2.569], [5.593, 2.09, 10.81], [8.033, 7.346, 0.336], [2.098, 6.588, 3.486], [2.533, 1.5, 3.095], [6.0, 7.167, 2.769], [4.952, 9.913, 4.617], [11.232, 10.77, 0.367], [7.612, 10.706, 0.461], [1.517, 7.461, 7.441], [1.69, 4.098, 0.726], [6.491, 2.491, 5.208], [3.987, 6.183, 10.376], [1.086, 9.983, 4.657]], "Zr": [[0.738, 7.435, 0.208], [2.327, 0.924, 10.171], [2.18, 3.726, 8.465]]}}, "run_times": ["melt and quench on the learned potential PET-MAD-S 1.6 (with VASP's single points, to correct its pressure), 6 runs (99 to 102 atoms): 6,753 to 12,960 s each on 4 vCPUs (AMD EPYC).", "r²SCAN+rVV10 relaxation in VASP, 6 runs (99 to 102 atoms): 367 to 1,120 s each on 16 vCPUs (AMD EPYC, Intel Xeon).", "r²SCAN response to a field in VASP, 4 runs (99 to 102 atoms): 784 to 1,377 s each on 16 vCPUs (AMD EPYC, Intel Xeon).", "r²SCAN+rVV10 force constants in VASP, 4 runs (99 to 102 atoms): 440 to 617 s each on 16 vCPUs (AMD EPYC, Intel Xeon).", "r²SCAN+rVV10 elastic constants in VASP, 5 runs (99 to 102 atoms): 625 to 953 s each on 16 vCPUs (AMD EPYC, Intel Xeon).", "HSE06 levels in VASP, 4 runs (99 to 102 atoms): 185 to 220 s each on 16 vCPUs (AMD EPYC, Intel Xeon).", "r²SCAN optical spectrum in VASP, 4 runs (99 to 102 atoms): 656 to 799 s each on 16 vCPUs (AMD EPYC, Intel Xeon).", "r²SCAN response to a field in VASP (again, by damped steps, as the Born charges had missed their sum rule) (102 atoms): 3,113 s on 16 vCPUs (AMD EPYC).", "r²SCAN+rVV10 elastic constants in VASP, with no result: 1,419 s on 16 vCPUs (AMD EPYC)."]}